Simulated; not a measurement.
{"formula": "ZnCr2F12", "space_group": "P-1", "property": "effective masses", "method": {"name": "r²SCAN+U+rVV10 without spin–orbit coupling or phonons, as the bare bands' conductivity masses, averaged over each edge's carriers at 300 K", "program": "The DFT code and BoltzTraP2 26.3.1"}, "notes": ["A carrier's mass is the harmonic mean over directions.", "The distance to the next band is the least at one k-point, among the states within 0.1 eV of the edge.", "A density-of-states mass is that of one band with both spins which would hold as many carriers.", "The moments are held in their order, which a real crystal may have lost at 300 K. Another order, even of nearly the same energy, can halve or double a heavy mass.", "Values are capped at 50 mₑ. A heavier mass is only rough, and the interpolation's noise can make it far too light.", "These masses can depend strongly on the U, and with the same U two codes differed by a quarter in one of our tests. Real carriers in such a crystal may hop as small polarons, which are left out.", "Coordinates of k are in the reciprocal axes of the conventional cell.", "The remaining notes are on the crystal's structure and ground state.", "In our tests on five chlorides and bromides, the gap in r²SCAN with a U was up to 1.5 eV too narrow. We have tested no fluoride, whose gap may be several eV too narrow.", "r²SCAN+U+rVV10 can choose the wrong magnetic order, or give one to a crystal that really has none."], "caution": "Some of these results are doubtful; see the notes after them.", "values": {"electron_mass_mₑ": 12, "electron_masses_by_direction_mₑ": {"at 13° from [111]": 8.5, "at 20° from b": 11, "at 21° from [1−1−1]": 20}, "electron_mass_within_layers_mₑ": 12, "electron_density_of_states_mass_mₑ": 6.6, "effective_density_of_conduction_states_at_300_K_per_cm3": 4.3e+20, "conduction_bottom_at": "Γ", "distance_to_the_next_conduction_band_of_its_spin_eV": 0.01, "distance_to_the_conduction_bottom_of_the_other_spin_eV": 0.89, "hole_mass_mₑ": 16, "hole_masses_by_direction_mₑ": {"at 9° from [101]": 8.2, "at 16° from [110]": 23, "at 14° from [1−1−1]": "over 50"}, "hole_mass_within_layers_mₑ": 22, "hole_density_of_states_mass_mₑ": 13, "effective_density_of_valence_states_at_300_K_per_cm3": 1.2e+21, "valence_top_at": "near k = (0.38, 0.28, −0.4)", "distance_to_the_next_valence_band_of_its_spin_eV": 0.01, "distance_to_the_valence_top_of_the_other_spin_eV": 0.82}, "structure": {"cell": {"a": 4.799, "b": 5.157, "c": 8.349, "alpha": 105.43, "beta": 90.03, "gamma": 116.75}, "sites": [["Zn", "1a", 0, 0, 0], ["Cr", "2i", 0.2628, 0.4891, 0.7353], ["F", "2i", -0.0009, 0.2662, 0.8629], ["F", "2i", 0.0079, 0.7306, 0.4424], ["F", "2i", 0.0645, 0.7238, 0.7968], ["F", "2i", 0.4311, 0.2562, 0.7114], ["F", "2i", 0.4618, 0.2611, 0.0669], ["F", "2i", 0.5042, 0.7361, 0.6349]], "relaxed_in": "r²SCAN+U+rVV10 (U = 1 eV on Cr)", "starting_structure": "a calculated one from the Materials Project"}, "ground_state": {"method": "r²SCAN+U+rVV10", "program": "dft", "energy_above_hull_meV_per_atom": 0, "magnetic_order": "ferromagnetic", "kind_of_order_is_decided_in_this_method": false}, "notes_on_the_results": {"notes": ["Holes, whose edge lies at a point near k = (0.38, 0.28, −0.4): 8.17 mₑ at 9° from [101], 23.2 at 16° from [110] and 54 at 14° from [1−1−1], with a harmonic mean of 16.3. Within the layers the mass runs from 20.1 mₑ at 10° from a to 23.2 at 18° from [110], with a harmonic mean of 21.6. Their density-of-states mass, that of one band with both spins which would hold as many carriers as all their valleys do, is 13.4 mₑ. At the edge's own wavevector, the next band of its spin lies 0.13 eV lower. Among the states within 0.1 eV of the edge, that vertical distance falls to about 0.01 eV. The other spin's edge lies about 0.82 eV lower.", "The gap of these bands, 0.82 eV, is well under HSE06's, 2.75, but HSE06 can overstate the gaps of such compounds, so either may be the nearer.", "The remaining notes are on the crystal's structure and ground state.", "The magnetic order is undecided, since the lowest states are too close to rank with confidence."], "on_the_method": {"known_error": "We have no test on magnets or on bands as narrow as its electrons' and holes', whose masses depend strongly on the functional and the U, and whose real carriers often hop as small polarons."}}, "run_times": {"this_property": ["r²SCAN+U+rVV10 single point with band energies, 5 runs (15 atoms, 224 k-points, spin-polarised): from 18 s (bands at 1 k-point) to 40 s (bands at 320 k-points) on 16 vCPUs (AMD EPYC), summing to 2.6 min.", "BoltzTraP2, band interpolation and Boltzmann transport (15 atoms, 6 bands, 429 irreducible k-points): 7 s on 4 vCPUs (AMD EPYC).", "Together these used 42 vCPU-minutes."]}}